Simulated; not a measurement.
{"material": "amorphous In₆₅Ga₃₅ oxide", "family": "amorphous oxide semiconductors", "design": {"base": "In", "second": "Ga", "second_percent": 35, "third": null, "third_percent": 0, "fourth": null, "fourth_percent": 0}, "nominal_atomic_percent": {"Ga": 14.0, "In": 26.0, "O": 60.0}, "method": "One cell of this glass, which learned potentials quenched from the melt and DFT then relaxed. One cell's values scatter about the glass's. Springs kept the hot anions from pairing. So fast a quench leaves more disorder than a real glass has, and the composition may really crystallise or unmix. VASP then calculated the cells in r²SCAN+rVV10 at one k-point, without spin. A cell counts as relaxed if no force is over 0.15 eV/Å. A learned potential proposes how the ions follow a strain or a field, and directions in which it slides are pinned. That can leave one cell's modulus a fifth too high. The moduli are Voigt's averages, an upper bound. Neighbours are counted within 1.32 times the cation's usual distance to its three nearest anions, and their means are over the cations. The mean bond length averages each kind of bond's median. The formation energy is from the elements' crystals and molecules, whose runs had their own cutoff and k-meshes, with no correction. The electrons' responses are plain r²SCAN's. ε∞ is from our DFT code, by perturbation theory on a 3×3×3 mesh, with the cells as VASP had relaxed them. The ions' part of κ is VASP's, with Born charges from a finite field at one k-point. The spectrum is VASP's, of independent electrons on a 3×3×3 mesh, with the empty bands raised by HSE06's shift. Tauc's line is fitted where α is 30,000 to 200,000 per cm, and no gap is given where it ends well below the cells' lowest transitions. The index is at 633 nm, from our DFT code's ε∞, with that spectrum's dispersion.", "check_against_measurements": {"summary": "Against measurements on dense films and bulk glasses of oxides and oxynitrides, this method's mean error, and its root-mean-square error in a change, were: density 1% low and 5% (45 cases); Young's modulus 18% low and 21% (29 cases); index 1% high and 3% (34 cases); dielectric constant κ 3% low and 37% (76 cases); Tauc gap 13% low and 23% (31 cases, and 1 with no value). Over amorphous materials of all sorts, they were 1% high and 2% for 50 bond lengths, and 1% high and 13% for 53 coordination numbers. No formation energy or thermal conductivity was compared. Those cases had ε∞ from VASP's finite field at one k-point, so the index and κ with our DFT code's ε∞ haven't been compared with measurements.", "properties": {"density": {"bar": "met", "least_change_taken_as_resolved": "12%"}, "Young's modulus": {"bar": "missed, with an error in a change of 21% (23% among films), against a bar of 11% and 64% for predicting no change", "least_change_taken_as_resolved": "26%"}, "refractive index": {"bar": "missed, with an error in a change of 4.1% among films, against a bar of 3.5% and 19% for predicting no change", "least_change_taken_as_resolved": "7%"}, "dielectric constant κ": {"bar": "missed, with an error in a change of 37% (45% among films), against a bar of 15% and 90% for predicting no change", "least_change_taken_as_resolved": "57%"}, "mean bond length": {"bar": "missed, with an error in a change of 2.7% among films, against a bar of 2% and 22% for predicting no change", "least_change_taken_as_resolved": "4%"}, "mean coordination number": {"bar": "missed, with an error in a change of 13% (15% among films), against a bar of 10% and 69% for predicting no change", "least_change_taken_as_resolved": "17%"}}}, "atoms_in_the_cell": {"Ga": 14, "In": 26, "O": 60}, "density_g_per_cm3": 6.415, "youngs_modulus_gpa": 123.489, "mean_coordination": 5.225, "mean_bond_length_angstrom": 2.064, "formation_energy_ev_per_atom": -1.872, "static_dielectric_constant": 16.5, "refractive_index": 2.119, "bulk_modulus_gpa": 123.379, "shear_modulus_gpa": 46.313, "electronic_dielectric_constant": 4.253, "hse06_gap_between_levels_at_gamma_ev": 2.38, "failures": [], "structure_from_the_learned_potential": {"cubic_cell_side_angstrom": 10.867, "positions_angstrom": {"Ga": [[3.192, 8.124, 6.074], [6.674, 1.966, 1.088], [6.629, 1.508, 8.735], [8.977, 1.915, 6.207], [8.568, 3.713, 10.382], [9.398, 2.768, 2.388], [9.946, 4.975, 5.147], [0.903, 9.407, 2.96], [1.595, 3.019, 4.235], [2.704, 6.644, 0.415], [3.902, 3.521, 2.382], [6.088, 10.097, 10.543], [3.346, 9.616, 0.771], [10.716, 8.131, 5.723]], "In": [[1.396, 1.433, 1.487], [5.194, 4.615, 10.186], [10.464, 6.024, 1.193], [7.946, 10.145, 4.41], [6.52, 2.403, 4.356], [3.925, 2.684, 6.682], [10.716, 1.363, 9.14], [9.186, 10.349, 0.878], [3.431, 0.871, 9.331], [2.213, 6.466, 3.45], [0.91, 8.915, 9.219], [5.234, 10.406, 6.347], [7.245, 4.144, 7.311], [8.856, 9.932, 8.041], [1.674, 5.547, 6.8], [5.131, 8.141, 2.931], [2.02, 4.035, 10.0], [7.134, 5.068, 2.312], [1.305, 0.061, 6.305], [7.836, 7.301, 10.256], [4.331, 7.63, 8.88], [9.973, 6.209, 8.462], [4.243, 0.285, 3.305], [7.174, 7.801, 6.539], [5.062, 5.417, 5.093], [8.716, 7.465, 3.196]], "O": [[6.69, 6.844, 3.379], [9.694, 5.666, 3.481], [5.853, 1.136, 10.563], [2.104, 1.925, 5.686], [6.814, 5.876, 6.207], [10.331, 7.32, 10.201], [5.328, 4.399, 3.21], [5.078, 8.275, 6.98], [5.585, 1.799, 2.521], [9.02, 3.773, 6.169], [0.599, 7.582, 2.55], [1.565, 7.266, 5.339], [3.543, 4.826, 6.454], [3.041, 2.808, 8.644], [7.542, 9.145, 0.315], [9.653, 4.015, 0.972], [10.28, 6.35, 6.424], [10.098, 10.288, 9.805], [3.431, 5.83, 9.776], [7.364, 9.92, 6.428], [1.629, 0.04, 8.491], [7.401, 1.916, 7.094], [1.467, 5.358, 0.779], [2.225, 8.37, 10.778], [2.879, 1.965, 2.913], [0.388, 9.72, 4.729], [5.732, 3.567, 5.86], [8.353, 7.822, 8.278], [5.905, 6.621, 9.913], [8.387, 6.477, 1.242], [0.211, 2.417, 3.028], [5.802, 9.734, 4.183], [8.864, 9.438, 2.73], [4.878, 0.985, 7.839], [2.763, 9.684, 2.685], [5.081, 9.715, 1.481], [7.13, 10.575, 8.973], [8.384, 1.268, 4.575], [4.877, 1.223, 5.09], [8.428, 1.398, 1.467], [0.748, 4.918, 8.543], [0.279, 10.549, 1.651], [4.022, 7.197, 4.59], [8.871, 8.218, 5.161], [8.355, 5.102, 9.166], [10.202, 0.875, 7.098], [2.897, 0.476, 0.383], [0.832, 2.399, 10.602], [8.01, 3.519, 3.326], [3.68, 6.932, 1.92], [8.754, 2.162, 9.483], [3.806, 3.658, 0.564], [0.773, 4.33, 5.276], [6.042, 3.38, 8.813], [2.481, 7.626, 7.793], [4.446, 9.538, 9.809], [6.893, 3.8, 0.564], [10.747, 9.028, 7.361], [3.152, 9.939, 5.874], [2.614, 4.435, 3.427]]}}, "structure_relaxed_by_dft": {"cubic_cell_side_angstrom": 10.84, "positions_angstrom": {"Ga": [[3.192, 8.108, 6.05], [6.618, 1.969, 1.083], [6.631, 1.501, 8.706], [8.975, 1.908, 6.182], [8.529, 3.69, 10.354], [9.361, 2.746, 2.403], [9.92, 4.966, 5.12], [0.883, 9.386, 2.948], [1.612, 3.007, 4.231], [2.691, 6.62, 0.41], [3.937, 3.459, 2.382], [6.07, 10.064, 10.529], [3.331, 9.585, 0.783], [10.696, 8.119, 5.704]], "In": [[1.382, 1.445, 1.485], [5.168, 4.597, 10.156], [10.436, 5.994, 1.18], [7.948, 10.122, 4.392], [6.515, 2.384, 4.37], [3.927, 2.693, 6.692], [10.704, 1.361, 9.105], [9.158, 10.332, 0.859], [3.448, 0.87, 9.33], [2.21, 6.433, 3.433], [0.914, 8.893, 9.195], [5.237, 10.385, 6.34], [7.229, 4.139, 7.29], [8.84, 9.903, 8.024], [1.674, 5.538, 6.79], [5.128, 8.12, 2.926], [2.009, 4.02, 9.977], [7.129, 5.068, 2.313], [1.322, 0.067, 6.3], [7.807, 7.271, 10.218], [4.31, 7.609, 8.854], [9.944, 6.188, 8.435], [4.219, 0.271, 3.318], [7.164, 7.788, 6.501], [5.053, 5.409, 5.071], [8.721, 7.458, 3.164]], "O": [[6.698, 6.851, 3.393], [9.651, 5.63, 3.441], [5.802, 1.135, 10.523], [2.104, 1.938, 5.709], [6.791, 5.866, 6.204], [10.325, 7.294, 10.175], [5.327, 4.427, 3.188], [5.064, 8.253, 6.964], [5.515, 1.839, 2.52], [9.007, 3.768, 6.166], [0.571, 7.554, 2.554], [1.562, 7.257, 5.311], [3.553, 4.847, 6.467], [3.023, 2.796, 8.63], [7.522, 9.104, 0.323], [9.612, 3.997, 0.974], [10.246, 6.336, 6.401], [10.079, 10.269, 9.778], [3.4, 5.803, 9.73], [7.366, 9.908, 6.411], [1.648, 0.035, 8.475], [7.369, 1.897, 7.032], [1.468, 5.321, 0.806], [2.203, 8.347, 10.761], [2.852, 1.937, 2.935], [0.383, 9.725, 4.722], [5.711, 3.567, 5.845], [8.327, 7.796, 8.251], [5.868, 6.606, 9.908], [8.359, 6.462, 1.225], [0.206, 2.41, 3.035], [5.81, 9.708, 4.181], [8.869, 9.429, 2.709], [4.871, 0.98, 7.821], [2.754, 9.642, 2.694], [5.078, 9.713, 1.496], [7.114, 10.534, 8.958], [8.405, 1.267, 4.53], [4.872, 1.22, 5.08], [8.376, 1.392, 1.456], [0.727, 4.88, 8.517], [0.275, 10.533, 1.633], [4.019, 7.185, 4.569], [8.859, 8.198, 5.132], [8.317, 5.094, 9.143], [10.196, 0.87, 7.078], [2.878, 0.478, 0.399], [0.804, 2.401, 10.577], [7.978, 3.513, 3.339], [3.684, 6.926, 1.904], [8.708, 2.141, 9.431], [3.792, 3.622, 0.558], [0.785, 4.34, 5.249], [6.015, 3.367, 8.776], [2.458, 7.627, 7.78], [4.421, 9.509, 9.794], [6.857, 3.798, 0.558], [10.722, 9.0, 7.348], [3.155, 9.927, 5.829], [2.652, 4.416, 3.427]]}}, "run_times": ["r²SCAN response to a field in our DFT code, 4 runs (100 atoms): 27 to 30 s each on one H100."]}